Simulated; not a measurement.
{"formula": "GaTaSe2", "space_group": "P-6m2", "property": "optical response and colour of a metal", "method": {"name": "r²SCAN", "program": "dft", "known_error": "In our tests on 21 metals, its reflectance near 633 nm missed the measured one by 4 percentage points in the median, but by 19 to 28 in copper, TiN and AuAl₂, and in an earlier test by 38 in VN."}, "notes": ["The spectrum is that of independent particles, without local fields or spin–orbit coupling. The free electrons' damping isn't calculated, but taken as 0.1 eV. The transitions between bands are smeared by 0.1 eV, and their lifetimes, which would smooth peaks and dips, are left out.", "A reflectance is a flat surface's at normal incidence, and the colour is that of its mirror reflection in daylight. They and ε are means over polarisations. The film is free-standing and has that mean ε, and the sunlight is AM1.5G. The sphere is far smaller than the wavelength, and a value for a range is a mean over photon energy. The dip is the lowest clear local minimum from 390 to 750 nm, and its place is only rough.", "The lowest plasmon is taken as the first energy at which ε₁ rises through zero with an ε₂ under 2, or under 5 if that zero is sharp. The strongest peak of energy loss can lie far higher. Over 8 eV ε₁ often grazes zero, so the plasmon can be many eV wide, and another zero could have counted. Its energy hasn't been tested against measurement."], "structure": {"cell": {"a": 3.41, "c": 9.047}, "sites": [["Ga", "1a", 0, 0, 0], ["Ta", "1d", "1/3", "2/3", 0.5], ["Se", "2g", 0, 0, 0.3154]], "relaxed_in": "r²SCAN", "starting_structure": "a calculated one from the Alexandria database"}, "values": {"unscreened_plasma_energy_of_free_electrons_eV": 3.41, "least_unscreened_plasma_energy_over_polarisations_eV": 3.03, "polarisation_of_plasmon_and_onset": "across c", "lowest_plasmon_eV": 19.81, "interband_onset_eV": null, "reflectance_percent": {"450 nm": 35, "550 nm": 37, "633 nm": 37, "650 nm": 34}, "permittivity_at_633_nm": {"ε1": 9.8, "ε2": 9.2}, "dip_in_reflectance": {"wavelength_nm": 700, "reflectance_percent": 27}, "interband_ε2": {"0.5 eV": 27, "0.75 eV": 36, "1 eV": 19, "1.25 eV": 7.4, "1.5 eV": 5.4, "2 eV": 11, "3 eV": 8.8, "5 eV": 10}, "colour_CIELAB": {"L*": 68, "a*": 1, "b*": 3, "C*": 4}, "sunlight_absorbed_by_an_opaque_piece_percent": 57, "daylight_through_a_10_nm_film_percent": 42, "width_of_hyperbolic_range_eV": 0.0, "absorption_of_a_small_sphere_in_water_um2_per_um3": {"400 to 700 nm": 15, "700 to 1350 nm": 11}, "mean_interband_ε2_from_800_to_2500_nm": 19}, "ground_state": {"method": "r²SCAN", "program": "dft", "energy_above_hull_meV_per_atom": 160, "magnetic_order": "none"}, "notes_on_the_results": {"notes": ["The free electrons' plasma energy is 3.41 eV (3.6 across c and 3.0 along c). The plasmon is given for light polarised across c, where the crystal conducts best. That polarisation's ε₁ first rises through zero at 0.61 eV, but with an ε₂ of 41 that is too damped to count as a plasmon. The lowest zero that is sharp, or has little loss, is the plasmon at 19.81 eV.", "Up to 8 eV, the mean ε₂ of the transitions between bands has local peaks of 39 at 0.8 eV, 12 at 2.1 eV, 9.3 at 3.4 eV and 12 at 4.6 eV. For light polarised across c, the ε₂ of the transitions between bands is already over 1 at 0.3 eV, the lowest energy that is looked at, so no onset is given. A clear window, in which it stays under 1 just above the plasmon, is looked for only where the plasmon lies under 5 eV.", "At 633 nm, depending on the polarisation, it reflects 38% across c and 35% along c, a contrast of 3 points.", "Between 0.5 and 5 eV, a small sphere of it in water absorbs with its most prominent peak at 3.59 eV, where its cross-section for each volume is 29 μm² per μm³ and ε is 1.7 + 6.1i for the polarisation that absorbs most. By 5 eV that cross-section has risen further, to 41. The sphere's plasmon needs ε₁ near −3.5 and a small ε₂.", "From 1.07 eV to 1.60 eV, ε₁ is negative for one polarisation and positive for another, and that is the widest of several such stretches. But to count as hyperbolic it has to be larger in size than ε₂ in both, and no such range is 0.05 eV wide. Within that stretch it comes nearest at 1.33 eV, where ε is −6.8 + 8.2i across c and 3.7 + 4.5i along c."]}, "run_times": {"this_property": ["r²SCAN single point with independent-particle optics (4 atoms, 845 k-points, 62 bands, k·p interpolation between the k-points): 50 s on 4 vCPUs (AMD EPYC)."]}}